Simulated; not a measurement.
{"formula": "Y2NiGa3", "space_group": "Cm", "property": "electric field gradients and quadrupole couplings", "method": {"name": "r²SCAN", "program": "our DFT code", "known_error": "In our tests on 74 crystals, 83 quadrupole couplings of various elements lay typically 10% from the measured ones, and within 25% four times in five, though small ones can be far off."}, "notes": ["The gradients are for atoms at rest. Vzz is the tensor's principal value of largest size. A coupling is the size of eQVzz/h, for the isotope's tabulated quadrupole moment Q (Stone, IAEA, INDC(NDS)-0833, 2021). A site's number counts its element's sites in the structure's order.", "The gradient at Ni is less sure than the known error says. In our repeats of gradients over 0.3 × 10²¹ V/m² that passed our other checks, our DFT code's and VASP's sizes differed by over a quarter at 17 of 48 sites of Ni and 12 of 44 of Ir, against 4% of all others."], "caution": "Some of these results are doubtful; see the notes after them.", "structure": {"cell": {"a": 10.202, "b": 4.318, "c": 7.101, "beta": 133.08}, "sites": [["Y", "2a", 0, 0, 0], ["Y", "2a", 0.0815, 0, 0.5826], ["Ni", "2a", 0.3696, 0, 0.5673], ["Ga", "2a", 0.3737, 0, 0.1933], ["Ga", "2a", 0.6856, 0, 0.9716], ["Ga", "2a", 0.7144, 0, 0.4149]], "relaxed_in": "r²SCAN", "starting_structure": "a calculated one from the Alexandria database"}, "values": {"sites": {"Y1": {"Vzz_1e21_V_per_m2": -3.43, "asymmetry": 0.63}, "Y2": {"Vzz_1e21_V_per_m2": 5.42, "asymmetry": 0.34}, "Ni": {"Vzz_1e21_V_per_m2": -2.84, "asymmetry": 0.72, "isotope": "61Ni", "quadrupole_coupling_size_MHz": 11.1, "highest_NQR_line_MHz": 6.01}, "Ga1": {"Vzz_1e21_V_per_m2": -2.61, "asymmetry": 0.17, "Vzz_axis": "at 61° to its shortest bond (to Ga)", "isotope": "69Ga", "quadrupole_coupling_size_MHz": 10.8, "highest_NQR_line_MHz": 5.42}, "Ga2": {"Vzz_1e21_V_per_m2": -3.97, "asymmetry": 0.71, "Vzz_axis": "at 24° to its shortest bond (to Ni)", "isotope": "69Ga", "quadrupole_coupling_size_MHz": 16.4, "highest_NQR_line_MHz": 8.87}, "Ga3": {"Vzz_1e21_V_per_m2": 9.41, "asymmetry": 0.85, "Vzz_axis": "at 82° to its shortest bond (to Ni)", "isotope": "69Ga", "quadrupole_coupling_size_MHz": 38.9, "highest_NQR_line_MHz": 21.7}}}, "ground_state": {"method": "r²SCAN", "program": "our DFT code", "energy_above_hull_meV_per_atom": 33, "magnetic_order": "none"}, "notes_on_the_results": {"notes": ["By Löwdin's projections, Ga1's p orbital along the axis of Vzz holds 0.86 electrons, and the two across it 0.78 each on average; Ga2's p orbital along the axis of Vzz holds 0.89 electrons, and the two across it 0.78 each on average; Ga3's p orbital along the axis of Vzz holds 0.68 electrons, and the two across it 0.90 each on average. These counts move charge from anions to cations, so they compare only between sites with like neighbours, and to about 0.03 electron. In our tests such counts followed large changes of a gradient, but not always those of about 10%.", "At Y1, Y2 and Ni, a coarser mesh of k-points may change the gradient by up to a quarter, or by 0.04 × 10²¹ V/m² where it is small.", "Where the asymmetry is near 1, Vzz's sign and axis say little.", "The remaining notes are on the crystal's structure and ground state.", "The crystal lies 33 meV per atom above another structure of this formula, one built by analogy with a form of Lu₂CoGa₃, in space group P6_3/mmc."]}, "run_times": {"this_property": ["Our DFT code, r²SCAN single point with electric field gradients, 2 runs (6 atoms): 54 s (1,620 k-points) and 1.8 min (3,840 k-points) on 16 vCPUs (Intel Xeon).", "Our DFT code, r²SCAN single point (6 atoms, 768 k-points): 55 s on 4 vCPUs (Intel Xeon).", "Together these used 47 vCPU-minutes."]}}